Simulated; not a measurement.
{"formula": "Sc5Ni2Pd", "space_group": "I4/mcm", "property": "relaxed structure and formation energy", "method": {"name": "r²SCAN", "program": "dft", "known_error": "On alloys and other crystals with few anions or none in our tests, it missed measured formation enthalpies by 0.05 eV per atom and volumes by 1.5% on average. Its competing phases and elements may have used any of our builds. Put on one zero, their energies agreed within 0.13 meV per atom in nine of ten, but about one magnetic run in fifty ended in another state."}, "notes": ["A learned potential took the relaxation's first steps, and DFT finished it. No distortion of lower symmetry was looked for, except any that an order of spins or orbitals brings, so the crystal may be unstable against one.", "The hull is built from a list of measured and predicted phases of these elements, in the same method. Most of those were relaxed by a learned potential and then loosely by DFT, which in a few left the potential's cell as it was.", "In our tests the cohesive energies of 22 transition metals missed by 0.4 eV per atom on average, and a compound carries its elements' errors in proportion.", "The states at the Fermi level are averaged over about 0.1 eV.", "A label such as Sc1 counts that element's sites, in the structure's order.", "The formation energy is relative to hcp Sc (ferromagnetic in r²SCAN, unlike the real metal; the moments lower that metal by about 40 meV per Sc atom), ferromagnetic fcc Ni and fcc Pd (ferromagnetic in r²SCAN, unlike the real metal; the moments lower that metal by about 10 meV per Pd atom).", "Our list of phases has no other structure of this formula, so none was compared."], "values": {"formation_energy_eV_per_atom": -0.468, "energy_above_hull_meV_per_atom": 24, "cohesive_energy_eV_per_atom": 4.66, "band_gap_eV": 0.0, "states_at_fermi_level_per_eV_per_atom": 0.87, "unenhanced_sommerfeld_coefficient_mJ_per_K2_per_mol_of_atoms": 2.04, "density_g_per_cm3": 4.97, "volume_Å3_per_atom": 18.73, "magnetic_order": "none", "dimensions_of_bonding": 3, "is_polar": false, "nearest_neighbours_Å": {"Ni–Ni": 2.53, "Sc–Ni": 2.69, "Sc–Pd": 2.93}, "neighbours": {"Sc1": "4 Ni at 2.74 Å, 2 Pd at 3.09 Å and 8 Sc at 3.14 Å", "Sc2": "3 Ni (2 at 2.69 and 1 at 2.70 Å), 2 Pd at 2.93 Å and 11 Sc at 3.14 to 3.69 Å", "Ni": "1 Ni at 2.53 Å and 8 Sc (4 at 2.69, 2 at 2.70 and 2 at 2.74 Å)", "Pd": "10 Sc (8 at 2.93 and 2 at 3.09 Å)"}, "lowest_mixture_of_other_formulas": [{"formula": "Sc4NiPd", "space_group": "F-43m", "share_of_atoms": 0.75, "formation_energy_eV_per_atom": -0.502, "structure_is_by_analogy": true}, {"formula": "ScNi", "space_group": "Pm-3m", "share_of_atoms": 0.25, "formation_energy_eV_per_atom": -0.466, "structure_is_from": "the Materials Project"}], "energy_above_that_mixture_meV_per_atom": 24}, "structure": {"cell": {"a": 6.964, "c": 12.36}, "sites": [["Sc", "4c", 0, 0, 0], ["Sc", "16l", 0.1628, 0.6628, 0.1415], ["Ni", "8h", 0.3718, 0.8718, 0], ["Pd", "4a", 0, 0, 0.25]], "relaxed_in": "r²SCAN", "before_relaxation": {"source": "a calculated one from the Alexandria database", "space_group": "I4/mcm", "cell": {"a": 7.04, "c": 12.262}, "sites": [["Sc", "4c", 0, 0, 0], ["Sc", "16l", 0.1624, 0.6624, 0.1412], ["Ni", "8h", 0.3709, 0.8709, 0], ["Pd", "4a", 0, 0, 0.25]]}}, "notes_on_the_results": {"notes": ["The relaxed crystal is itself among the listed phases, one from Alexandria.", "No lower state came from starting with parallel or opposed spins."]}, "run_times": {"relaxation_and_ground_state": ["The learned potential PET-OMat, first guess at the structure, which DFT may not use (16 atoms): 13 s on 4 vCPUs (Intel Xeon).", "r²SCAN single point, 13 runs (16 atoms): from 18 s (5×5×5 k-mesh, light settings) to 43 s (5×5×5 k-mesh, spin-polarised, light settings) on 4 vCPUs, summing to 6.3 min.", "r²SCAN single point, 6 runs (spin-polarised, light settings): from 14 s to 60 s (both of those: 16 atoms, 5×5×5 k-mesh) on 16 vCPUs (AMD EPYC), summing to 2.5 min.", "r²SCAN relaxation (16 atoms, 128 k-points, 6 steps): 13 s on 16 vCPUs (AMD EPYC).", "r²SCAN single point with band energies (16 atoms, 144 k-points, bands at 90 k-points): 13 s on 16 vCPUs (AMD EPYC).", "Together these used 73 vCPU-minutes."]}}